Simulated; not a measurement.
{"title": "On SrF₂(111), Si(CH₃)₄ hands one CH₃ to one Sr atom, and leaves with one of the surface's halogen atoms", "sort": "barrier of a ligand exchange", "process": "A model of a step in thermal atomic layer etching. Materials and reagents are varied systematically, so this pair needn't be a known or workable etch.", "equation": "F* + Si(CH₃)₄ → CH₃* + SiF(CH₃)₃", "notation": "A star marks what is bound to the surface. Each gas is the one written molecule, though some would condense or form dimers, as those of Al and Ga do strongly.", "surface": "SrF₂(111). The reacting atom is one of the top Sr atoms, chosen for its low coordination. It starts with 7 F as neighbours, of which no F is terminal. Only paths that hand the ligand to that atom were searched.", "series": [{"series": "On fluorides and fluorinated surfaces, Si(CH₃)₄ hands one CH₃ to a metal atom, and leaves with one of the surface's halogen atoms", "what_changes": "the surface", "here": "SrF₂(111)"}, {"series": "On the (111) face of a fluorite difluoride, Si(CH₃)₄ hands one CH₃ to a metal atom, and leaves with one of the surface's halogen atoms", "what_changes": "the compound", "here": "SrF₂"}, {"series": "On SrF₂(111), a reagent hands one CH₃ to one Sr atom, and leaves with one of the surface's halogen atoms", "what_changes": "the reagent", "here": "Si(CH₃)₄"}, {"series": "On SrF₂(111), Si(CH₃)₃L hands one L to one Sr atom, and leaves with one of the surface's halogen atoms", "what_changes": "the ligand L", "here": "CH₃"}, {"series": "On SrF₂(111), SiL₄ hands one L to one Sr atom, and leaves with one of the surface's halogen atoms", "what_changes": "the ligand L", "here": "CH₃"}], "method": {"slab": "The slab was cut from the crystal, at r²SCAN+rVV10's lattice, as a stoichiometric and nonpolar one whose ending the learned potential PET-MAD chose. Both its sides were relaxed in r²SCAN+rVV10 before its lowest atoms were held. For this record DFT relaxed all but the 18 held atoms of the slab's 81 (Sr₂₇F₅₄), in a periodic cell of 12.23 by 12.23 Å at 60° (1.29 nm²) that is 27.5 Å high.", "dft": "Plane-wave PAW DFT, with a cutoff of 570 eV (around which the plane waves fade out), the Γ point alone, Gaussian smearing of 0.02 eV and a dipole correction. Each gas is one molecule in a box, at the same cutoff. Structures were converged on r²SCAN+rVV10's own forces, to 0.03 eV/Å unless a doubt says otherwise, by our optimiser, in which a learned potential only chooses the next point. Each energy is then a single point with a search for lower electronic states, magnetic ones included. The values in HSE06-D3(BJ), rev-vdW-DF2, RPBE and ωB97M-V are such single points on r²SCAN+rVV10's structures, and not those methods' own minima or saddles. RPBE has no dispersion term, so can put a state that dispersion binds, as it does a large adsorbed molecule, far too high.", "search": "Paths were searched with the potential PET-MAD (PET-MAD-S 1.6, learned from r²SCAN without spin), with D3(BJ) added. From 64 choices of reacting atoms it relaxed 212 poses with the bonds half made, tried to climb from 32 of them to saddles, and drove the bonds from 20 other starts, and found 16 paths, repeats included. The choices were of these sorts: Si goes to a bridging F of the same Sr atom; Si goes to a bridging F that isn't bonded to that Sr atom. 2 of the lowest paths were then tried in DFT. The record gives one that runs downhill from the gas if there is one, and otherwise the lowest, preferring those without side reactions. Each saddle has a negative curvature in DFT, and was followed down on both sides. A lower path, or another reaction altogether, may exist. Any barrier between the gas and the path's start wasn't searched for in DFT. Where a path's products lie above its saddle, it was ranked mostly by their energy in the potential. The potential also searched for deeper bound states, from about 30 starts in which the ligand had already passed. By the potential, none was deep enough for its rise to the products to exceed the path's largest.", "zero_point_terms": "They are harmonic, from the vibrations of 12 atoms at and around the reacting bonds, with all the others held. None is given for a value whose free molecule isn't wholly among those atoms.", "warnings": "The optimiser's points go through the program's interface for dynamics, which can warn of a trajectory's energy whenever the search jumps to an unrelated structure. A real change of electronic state at a given structure shows against its single point, and is then listed as a doubt."}, "known_errors": ["This sort missed our check against the temperatures at which chlorosilanes begin to exchange Cl for F on fluoride powders, which tests only an order. Over 14 cases, the path's highest point over the free reagent in r²SCAN+rVV10 put 16 of 22 like pairs (73%) in the measured order, where the mark was 75% and chance gives 50%. No other reagent or sort of surface was tested. Si(CH₃)₄, which doesn't react, lay above SiCl₄ on 5 of the 5 fluorides that have both values, where the mark was 5 of 6. No single step's measured barrier was found.", "A search with twice the effort and another seed led DFT to a highest saddle or a product over 0.1 eV lower in 8 of 28 repeated cases (by up to 1.19 eV), and to another sort of outcome in 3. On bare oxides alone, it found a lower one in 4 of 7. A finer k-mesh changed 14 cases' energies by 0.003 eV on average (0.4% of their mean size), and by at most 0.01.", "Molecules and crystals passed our check of the changes between like cases, against measured or tabulated enthalpies, which include the vibrations that these energies lack. r²SCAN+rVV10's mean errors, with their shares of the enthalpies' mean size, were 0.17 eV (5%) for 19 sublimations of halides, 0.10 eV (9%) for 13 gaseous dimers and adducts, 0.31 eV (33%) for 9 gas reactions that each exchange two to four F for Cl (half of it from InF₃ alone) and 0.33 eV (35%) for 4 reactions that form gaseous acetylacetonates. In the first two groups its values mostly lie above the enthalpies. On r²SCAN+rVV10's structures the four shares were 4, 8, 50 and 52% in HSE06-D3(BJ); 11, 10, 39 and 46% in rev-vdW-DF2; 43, 42, 41 and 53% in RPBE; 4, 5, 35 and 24% in ωB97M-V.", "Energies are electronic ones, extrapolated to no smearing, with no zero-point, thermal or entropy terms and no spin–orbit coupling. They hold for this slab and coverage, and the slab's size wasn't varied for this case."], "reacting_bonds": {"site_and_mechanism": "Si goes to a bridging F of the same Sr atom", "bonds_to_form": ["C83–Sr21", "Si82–F71"], "bonds_to_break": ["Si82–C83"], "bonds_free_to_break_or_stay": ["F71–Sr21"]}, "outcome": "One saddle was found on the path.", "values": [{"quantity": "barrier", "definition": "The energy of the saddle less that of the path's start.", "eV": {"r²SCAN+rVV10": 2.51, "HSE06-D3(BJ)": 2.49, "rev-vdW-DF2": 2.55, "RPBE": 2.96, "ωB97M-V": 2.53}, "agreement": "The slab's 4 methods with dispersion span 0.06 eV, or 2% of r²SCAN+rVV10's value.", "zero_point_term_to_add_eV": {"r²SCAN+rVV10": -0.07}}, {"quantity": "saddle's energy from the gas", "definition": "The energy of the saddle less that of the reactants apart. It's negative where the saddle lies below the gas's level.", "eV": {"r²SCAN+rVV10": 2.14, "HSE06-D3(BJ)": 1.99, "rev-vdW-DF2": 2.26, "RPBE": 3.14, "ωB97M-V": 2.16}, "agreement": "The slab's 4 methods with dispersion agree on the sign, and span 0.27 eV, or 13% of r²SCAN+rVV10's value. RPBE, without dispersion, has the same sign as r²SCAN+rVV10."}, {"quantity": "reverse barrier", "definition": "The energy of the saddle less that of the path's end.", "eV": {"r²SCAN+rVV10": 1.18, "HSE06-D3(BJ)": 1.14, "rev-vdW-DF2": 1.16, "RPBE": 1.44, "ωB97M-V": 1.21}, "agreement": "The slab's 4 methods with dispersion span 0.07 eV, or 6% of r²SCAN+rVV10's value.", "zero_point_term_to_add_eV": {"r²SCAN+rVV10": 0.01}}, {"quantity": "largest rise", "definition": "Each method's own largest rise from one state to a later one, between the reactants and the products, among the states that it calculated. In r²SCAN+rVV10 it's from the path's start to the saddle.", "eV": {"r²SCAN+rVV10": 2.51, "HSE06-D3(BJ)": 2.49, "rev-vdW-DF2": 2.55, "RPBE": 3.14, "ωB97M-V": 2.53}, "agreement": "The slab's 4 methods with dispersion span 0.06 eV, or 2% of r²SCAN+rVV10's value.", "zero_point_term_to_add_eV": {"r²SCAN+rVV10": -0.07}}, {"quantity": "adsorption energy", "definition": "The energy of the path's start less that of the reactants apart. It's negative where the gas binds, before it reacts. Only places near the reacting sites were searched.", "eV": {"r²SCAN+rVV10": -0.37, "HSE06-D3(BJ)": -0.5, "rev-vdW-DF2": -0.29, "RPBE": 0.18, "ωB97M-V": -0.37}, "agreement": "The slab's 4 methods with dispersion agree on the sign, and span 0.21 eV, or 57% of r²SCAN+rVV10's value. RPBE, without dispersion, has the opposite sign to r²SCAN+rVV10."}, {"quantity": "reaction energy", "definition": "The energy of the products apart less that of the reactants apart. It's negative where the step releases energy. The surface after was relaxed from this path's end, and may not be in its lowest form.", "eV": {"r²SCAN+rVV10": 1.51, "HSE06-D3(BJ)": 1.5, "rev-vdW-DF2": 1.56, "RPBE": 1.64, "ωB97M-V": 1.49}, "agreement": "The slab's 4 methods with dispersion agree on the sign, and span 0.07 eV, or 5% of r²SCAN+rVV10's value. RPBE, without dispersion, has the same sign as r²SCAN+rVV10."}, {"quantity": "reaction energy before anything leaves", "definition": "The energy of the path's end less that of the reactants apart.", "eV": {"r²SCAN+rVV10": 0.95, "HSE06-D3(BJ)": 0.85, "rev-vdW-DF2": 1.09, "RPBE": 1.69, "ωB97M-V": 0.95}, "agreement": "The slab's 4 methods with dispersion agree on the sign, and span 0.24 eV, or 25% of r²SCAN+rVV10's value. RPBE, without dispersion, has the same sign as r²SCAN+rVV10."}, {"quantity": "desorption energy of what leaves", "definition": "The energy of the products apart less that of the path's end. It includes the surface's relaxation afterwards, and no barrier to it was searched for.", "eV": {"r²SCAN+rVV10": 0.55, "HSE06-D3(BJ)": 0.65, "rev-vdW-DF2": 0.47, "RPBE": -0.05, "ωB97M-V": 0.54}, "agreement": "The slab's 4 methods with dispersion agree on the sign, and span 0.18 eV, or 33% of r²SCAN+rVV10's value. RPBE, without dispersion, has the opposite sign to r²SCAN+rVV10."}], "notes": ["No rate is given, since the barrier or the vibrations that were calculated don't support one."], "states": {"about": "All of these are r²SCAN+rVV10's, unless a key names another method. An atom's number is its place in the cell, and a bonded neighbour is any atom within about 1.3 times the sum of the covalent radii, which at a saddle can be a mere contact. Energies count from the surface before the step, with any arriving gas far away. An imaginary wavenumber is from DFT's curvature along a direction that the optimiser's model gave, so its size is a lower limit. Stiff vibrations are the harmonic ones above 1300 cm⁻¹, of the atoms around the reacting bonds alone. A slab's gap and edges are those of the whole thin slab at its k-points, surface states and underside included, so they aren't the material's own. Where a molecule has no bound empty level, its LUMO is a state of its box. The dipole is the whole cell's, and is positive where its positive end is on top.", "in_order": [{"state": "the surface before the step", "is": "a minimum", "lengths_Å": {"F71–Sr21": 2.49}, "bonded_neighbours_Å": {"Sr21": "F45 2.47, F70 2.49, F71 2.49, F65 2.49, F43 2.50, F63 2.50, F44 2.50", "F71": "Sr19 2.49, Sr21 2.49, Sr24 2.49"}, "bader_charges_e": {"Sr21": 1.72, "F71": -0.87}, "gap_eV": {"r²SCAN+rVV10": 7.2, "HSE06-D3(BJ)": 8.32}, "band_edges_from_the_vacuum_eV": {"r²SCAN+rVV10": {"highest_filled": -8.15, "lowest_empty": -0.95}, "HSE06-D3(BJ)": {"highest_filled": -9.22, "lowest_empty": -0.9}}, "dipole_e_Å": 0.0}, {"state": "the arriving gas", "is": "a molecule of SiC₄H₁₂", "lengths_Å": {"Si82–C83": 1.87}, "stiff_vibrations_per_cm": [1454, 1456, 3019, 3096, 3097], "bonded_neighbours_Å": {"Si82": "C91 1.87, C95 1.87, C83 1.87, C87 1.87", "C83": "H84 1.09, H86 1.09, H85 1.09, Si82 1.87"}, "bader_charges_e": {"Si82": 2.94, "C83": -0.72}, "homo_lumo_gap_eV": {"r²SCAN+rVV10": 7.08, "HSE06-D3(BJ)": 7.36}}, {"state": "the path's start", "is": "a minimum", "energy_eV": -0.37, "lengths_Å": {"C83–Sr21": 3.41, "Si82–F71": 3.9, "Si82–C83": 1.87, "F71–Sr21": 2.49}, "stiff_vibrations_per_cm": [1449, 1484, 3000, 3083, 3097], "bonded_neighbours_Å": {"Sr21": "F70 2.49, F71 2.49, F45 2.49, F44 2.50, F43 2.50, F65 2.51, F63 2.51", "F71": "Sr19 2.46, Sr21 2.49, Sr24 2.49", "Si82": "C95 1.87, C91 1.87, C83 1.87, C87 1.88", "C83": "H86 1.09, H85 1.09, H84 1.09, Si82 1.87"}, "bader_charges_e": {"Sr21": 1.72, "F71": -0.86, "Si82": 2.94, "C83": -0.74, "sum over the atoms from the gas": 0.01}, "gap_eV": {"r²SCAN+rVV10": 6.4, "HSE06-D3(BJ)": 7.03}, "dipole_e_Å": 0.09}, {"state": "the saddle", "is": "a saddle", "energy_eV": 2.14, "lengths_Å": {"C83–Sr21": 2.65, "Si82–F71": 1.69, "Si82–C83": 3.15, "F71–Sr21": 3.15}, "angles_deg": {"Si82–C83–Sr21": 94, "F71–Sr21–C83": 68, "C83–Si82–F71": 79, "Sr21–F71–Si82": 119}, "imaginary_wavenumber_per_cm": 61, "stiff_vibrations_per_cm": [1443, 1464, 2873, 2976, 3035], "bonded_neighbours_Å": {"Sr21": "F65 2.45, F70 2.47, F44 2.49, F63 2.54, F43 2.54, F45 2.66, H85 2.63, C83 2.65", "F71": "Si82 1.69, Sr24 2.67, Sr19 2.70", "Si82": "F71 1.69, C95 1.85, C91 1.86, C87 1.87", "C83": "H86 1.10, H84 1.10, H85 1.11, Sr21 2.65"}, "bader_charges_e": {"Sr21": 1.68, "F71": -0.92, "Si82": 3.01, "C83": -0.48}, "gap_eV": {"r²SCAN+rVV10": 2.44, "HSE06-D3(BJ)": 3.0}, "dipole_e_Å": -0.22, "other_bonds_since_the_reactants": "Sr21–H85 formed"}, {"state": "the path's end", "is": "a minimum", "energy_eV": 0.95, "lengths_Å": {"C83–Sr21": 2.87, "Si82–F71": 1.63, "Si82–C83": 5.43, "F71–Sr21": 7.42}, "stiff_vibrations_per_cm": [1471, 1472, 2878, 2932, 2938], "bonded_neighbours_Å": {"Sr21": "F70 2.48, F45 2.48, F65 2.48, F63 2.49, F43 2.49, F44 2.49, C83 2.87", "F71": "Si82 1.63, Sr23 2.59", "Si82": "F71 1.63, C91 1.85, C87 1.85, C95 1.86", "C83": "H85 1.11, H86 1.11, H84 1.11, Sr19 2.85, Sr24 2.86, Sr21 2.87"}, "bader_charges_e": {"Sr21": 1.7, "F71": -0.89, "Si82": 3.06, "C83": -0.57}, "gap_eV": {"r²SCAN+rVV10": 4.03, "HSE06-D3(BJ)": 4.56}, "dipole_e_Å": 0.23, "other_bonds_since_the_reactants": "Sr19–C83, Sr23–F71 and Sr24–C83 formed, and Sr19–F71 and Sr24–F71 parted"}, {"state": "the surface after the step", "is": "a minimum", "lengths_Å": {"C83–Sr21": 2.85}, "stiff_vibrations_per_cm": [1474, 1475, 2878, 2934, 2937], "bonded_neighbours_Å": {"Sr21": "F45 2.48, F65 2.48, F70 2.48, F44 2.49, F43 2.49, F63 2.49, C83 2.85", "C83": "H85 1.11, H86 1.11, H84 1.11, Sr19 2.85, Sr24 2.85, Sr21 2.85"}, "bader_charges_e": {"Sr21": 1.7, "C83": -0.58}, "gap_eV": {"r²SCAN+rVV10": 4.08, "HSE06-D3(BJ)": 4.72}, "band_edges_from_the_vacuum_eV": {"r²SCAN+rVV10": {"highest_filled": -5.16, "lowest_empty": -1.08}, "HSE06-D3(BJ)": {"highest_filled": -5.75, "lowest_empty": -1.03}}, "dipole_e_Å": -0.1, "other_bonds_since_the_reactants": "Sr19–C83 and Sr24–C83 formed"}, {"state": "the leaving gas", "is": "a molecule of SiC₃H₉F", "lengths_Å": {"Si82–F71": 1.61}, "bonded_neighbours_Å": {"F71": "Si82 1.61", "Si82": "F71 1.61, C95 1.86, C87 1.86, C91 1.86"}, "bader_charges_e": {"F71": -0.88, "Si82": 3.06}, "homo_lumo_gap_eV": {"r²SCAN+rVV10": 7.31, "HSE06-D3(BJ)": 7.63}}]}, "structures": {"about": "Positions in Å of the reacting groups and the atoms that hold them, with the vacuum along +z. The minima and saddles are r²SCAN+rVV10's. The slab is periodic in its plane, so two bonded atoms may be printed a cell apart.", "the path's start": "Sr19 6.11 3.53 13.43; Sr21 10.19 3.53 13.47; Sr23 4.08 0.00 13.45; Sr24 8.15 0.00 13.46; F43 10.19 1.18 12.62; F44 12.23 4.70 12.61; F45 10.19 3.53 10.98; F63 8.15 4.71 12.60; F65 12.24 2.34 14.26; F70 10.19 5.89 14.25; F71 8.13 2.37 14.22; Si82 9.24 1.70 17.90; C83 10.03 3.02 16.83; H84 10.81 2.60 16.18; H85 9.26 3.50 16.23; H86 10.51 3.80 17.44; C87 8.48 0.38 16.80; H88 8.03 -0.42 17.39; H89 7.70 0.83 16.19; H90 9.24 -0.08 16.16; C91 7.90 2.48 18.94; H92 7.13 2.93 18.30; H93 7.40 1.74 19.57; H94 8.30 3.26 19.58; C95 10.54 0.92 19.00; H96 11.33 0.44 18.40; H97 11.02 1.66 19.64; H98 10.11 0.15 19.64", "the saddle": "Sr19 6.02 3.59 13.41; Sr21 10.30 3.58 13.63; Sr23 4.08 0.00 13.45; Sr24 8.15 -0.11 13.40; F43 10.06 1.23 12.70; F44 12.26 4.73 12.60; F45 10.20 3.54 10.97; F63 8.14 4.56 12.71; F65 12.34 2.30 14.08; F70 10.19 6.00 14.14; F71 7.78 2.11 14.83; Si82 7.58 2.06 16.51; C83 10.41 3.42 16.27; H84 11.14 2.61 16.42; H85 11.04 4.31 16.05; H86 10.00 3.65 17.26; C87 5.96 1.13 16.60; H88 5.66 1.06 17.65; H89 5.15 1.64 16.06; H90 6.05 0.11 16.22; C91 7.25 3.80 17.06; H92 7.96 4.50 16.64; H93 6.23 4.10 16.80; H94 7.33 3.86 18.15; C95 8.85 0.95 17.28; H96 9.22 0.24 16.54; H97 9.70 1.49 17.68; H98 8.37 0.37 18.08", "the path's end": "Sr19 6.09 3.54 13.45; Sr21 10.20 3.54 13.45; Sr23 4.09 -0.01 13.51; Sr24 8.16 -0.02 13.44; F43 10.17 1.19 12.62; F44 12.23 4.71 12.59; F45 10.19 3.53 10.97; F63 8.15 4.68 12.61; F65 12.23 2.37 14.25; F70 10.19 5.88 14.26; F71 4.21 0.05 16.10; Si82 3.46 0.79 17.34; C83 8.13 2.35 15.05; H84 7.24 1.83 15.48; H85 8.97 1.84 15.57; H86 8.10 3.33 15.56; C87 1.66 0.90 16.89; H88 1.07 1.32 17.71; H89 1.49 1.53 16.01; H90 1.28 -0.10 16.67; C91 4.27 2.43 17.56; H92 5.34 2.32 17.75; H93 4.15 3.03 16.65; H94 3.83 2.99 18.39; C95 3.72 -0.33 18.80; H96 3.28 -1.31 18.63; H97 4.78 -0.47 19.01; H98 3.26 0.09 19.70"}, "run_times": ["search for a molecule's low forms with the learned potential OrbMol-v2, 2 runs (14 to 17 atoms): 22 to 34 s each on 8 vCPUs (AMD EPYC).", "search for the step's paths with the learned potential PET-MAD and D3(BJ) (98 atoms): 4,478 s on 16 vCPUs (AMD EPYC).", "r²SCAN+rVV10 relaxation, with the learned potential PET-MAD choosing the steps, 6 runs (81 to 98 atoms): 25 to 159 s each on 16 vCPUs (AMD EPYC, Intel Xeon).", "r²SCAN+rVV10 single point, with a search for lower electronic states, 9 runs (81 to 98 atoms): 44 to 186 s each on 16 vCPUs (AMD EPYC, Intel Xeon, Intel Xeon 6975P-C).", "r²SCAN+rVV10 relaxation of a molecule in the DFT code, with the learned potential PET-MAD choosing the steps, 3 runs (14 to 17 atoms): 24 to 46 s each on 8 vCPUs (AMD EPYC).", "r²SCAN+rVV10 single point of a molecule in the DFT code, with a search for lower electronic states, 5 runs (14 to 17 atoms): 28 to 77 s each on 8 vCPUs (AMD EPYC).", "r²SCAN+rVV10 search for saddles and their ends in the DFT code, with the learned potential PET-MAD choosing the steps (98 atoms): 1,058 s on 16 vCPUs (AMD EPYC).", "rev-vdW-DF2 single point of a molecule in the DFT code, with a search for lower electronic states, 4 runs (14 to 17 atoms): 20 to 50 s each on 8 vCPUs (AMD EPYC, Intel Xeon).", "RPBE single point of a molecule in the DFT code, with a search for lower electronic states, 4 runs (14 to 17 atoms): 11 to 24 s each on 8 vCPUs (AMD EPYC).", "HSE06-D3(BJ) single point of a molecule in the DFT code, with a search for lower electronic states, 3 runs (14 to 17 atoms): 30 to 66 s each on 8 vCPUs (AMD EPYC, Intel Xeon).", "ωB97M-V single point of a molecule in the DFT code, with a search for lower electronic states, 2 runs (14 to 17 atoms): 81 to 106 s each on 8 vCPUs (AMD EPYC).", "rev-vdW-DF2 single point, with a search for lower electronic states, 2 runs (81 to 84 atoms): 30 to 116 s each on 16 vCPUs (AMD EPYC, Intel Xeon).", "RPBE single point, with a search for lower electronic states, 2 runs (81 to 84 atoms): 20 to 22 s each on 16 vCPUs (AMD EPYC).", "HSE06-D3(BJ) single point, with a search for lower electronic states (81 atoms): 14 s on one H200.", "ωB97M-V single point, with a search for lower electronic states (81 atoms): 20 s on one H200.", "rev-vdW-DF2 single points on 4 structures in the DFT code, with a search for lower electronic states (98 atoms): 407 s on 16 vCPUs (Intel Xeon).", "RPBE single points on 4 structures in the DFT code, with a search for lower electronic states (98 atoms): 177 s on 16 vCPUs (AMD EPYC).", "HSE06-D3(BJ) single points on 4 structures in the DFT code, with a search for lower electronic states (98 atoms): 53 s on one H100.", "ωB97M-V single points on 4 structures in the DFT code, with a search for lower electronic states (98 atoms): 122 s on one H100.", "r²SCAN+rVV10 force constants by finite differences in the DFT code, 5 runs (81 to 98 atoms): 496 to 2,462 s each on 16 vCPUs (AMD EPYC, Intel Xeon).", "r²SCAN+rVV10 force constants by finite differences in the DFT code, 2 runs (14 to 17 atoms): 187 to 214 s each on 8 vCPUs (AMD EPYC).", "search for bound states with the learned potential PET-MAD and D3(BJ) (98 atoms): 208 s on 16 vCPUs (Intel Xeon).", "search for low forms with the learned potential PET-MAD and D3(BJ) (84 atoms): 858 s on 16 vCPUs (Intel Xeon).", "HSE06-D3(BJ) single point, with a search for lower electronic states (84 atoms): 241 s on 16 vCPUs (AMD EPYC).", "ωB97M-V single point, with a search for lower electronic states (84 atoms): 1,108 s on 16 vCPUs (Intel Xeon).", "r²SCAN+rVV10 relaxation of a molecule in the DFT code, with the learned potential OrbMol-v2 choosing the steps, 2 runs (14 to 17 atoms): 19 to 21 s each on 16 vCPUs (AMD EPYC).", "HSE06-D3(BJ) single point of a molecule in the DFT code, with a search for lower electronic states (17 atoms): 10 s on one H200.", "ωB97M-V single point of a molecule in the DFT code, with a search for lower electronic states, 2 runs (14 to 17 atoms): 18 s each on one H200.", "a run of the DFT code that needed more memory (14 atoms): 55 s on 8 vCPUs (AMD EPYC)."]}